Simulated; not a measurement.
{"formula": "Sr2MnSnO6", "space_group": "Fm-3m", "property": "orbital make-up of the electronic states", "method": {"name": "r²SCAN+U (U = 1.7 eV on Mn), with Löwdin's projections of the states", "program": "our DFT code", "known_error": "In our tests on eleven compounds of Cr to Ni, VASP's U, which acts on other orbitals than our DFT code's, gave the d states 1 to 9 points more of the valence edge, in one made the lowest empty state another band's, and moved the d states' centre up by up to 0.4 eV and the anion's p down by up to 0.6 in the five where those were compared, while another choice of orbitals often changes a share by 10 to 60% of itself."}, "notes": ["Our DFT code projects the states on free atoms' orbitals, made orthogonal by Löwdin's method, and our own script averages over energy, so counts and shares are approximate.", "A shell's centre is the mean energy of the middle 80% of its filled states, over all its element's atoms, and its marks are the means around their 10% and 90% points. Its count includes its share of the bonds, so a formally empty shell has one too.", "What a shell has below the lowest energy that is counted, as in the 2s bands of N, O and F, is left out, so its count can be short.", "Energies are from the valence-band top, and states are counted down to −12 eV, or −17 for Sn 5s. A shell may have gaps between its marks, so its centre is a mean and needn't be a level. Weight in a distant band can pull a mark far out, and the centre too.", "The U lowers the filled states of the shell that it acts on and raises the empty ones, so these figures depend on its size.", "The shares of the highest filled and the lowest empty state are means over any states that are degenerate with them. Those within 0.3 eV can differ, since a flatter band nearby can outweigh that state.", "The rest of the states lies in shells that aren't named, such as most elements' outer s, or in no orbital, as between the atoms. Most metals' empty p shells aren't projected on, so their neighbours' counts and shares take in part of that weight.", "The empty d shell of Sr is projected on for the shares, and not for the counts.", "The d shell of Sr is wide enough to take in part of the neighbours' states, so its weight in the filled states can be too high.", "These states are calculated without spin–orbit coupling, which would split Sn 5p.", "The remaining notes are on the crystal's structure and ground state.", "In our tests on oxides, the gap in r²SCAN with a U missed measured ones by 0.5 eV on average, and was about as often too wide as too narrow.", "r²SCAN+U can choose the wrong magnetic order, or give one to a crystal that really has none."], "values": {"filled_shells": {"Mn 3d": {"electrons_per_atom": 4.8, "centre_eV": -4.07, "lower_mark_eV": -5.4, "upper_mark_eV": -1.1}, "Sn 5s": {"electrons_per_atom": 0.5, "centre_eV": -7.18, "lower_mark_eV": -7.5, "upper_mark_eV": -6.0}, "Sn 5p": {"electrons_per_atom": 0.9, "centre_eV": -4.39, "lower_mark_eV": -5.4, "upper_mark_eV": -1.6}, "O 2p": {"electrons_per_atom": 5.2, "centre_eV": -2.24, "lower_mark_eV": -5.2, "upper_mark_eV": -0.6}}, "shares_within_0.3_eV_of_the_valence_band_top_percent": {"O 2p": 98, "Sr 4d": 1, "the rest": 1}, "shares_within_0.3_eV_of_the_conduction_band_bottom_percent": {"Mn 3d": 57, "O 2p": 16, "Sn 5s": 13, "Sn 5p": 1, "the rest": 14}, "shares_of_the_highest_filled_state_percent": {"O 2p": 99, "Sr 4d": 1, "the rest": 1}, "shares_of_the_lowest_empty_state_percent": {"Mn 3d": 60, "Sn 5s": 15, "O 2p": 10, "the rest": 15}}, "structure": {"cell": {"a": 7.855}, "sites": [["Sr", "8c", 0.25, 0.25, 0.25], ["Mn", "4a", 0, 0, 0], ["Sn", "4b", 0.5, 0.5, 0.5], ["O", "24e", 0.2416, 0, 0]], "relaxed_in": "r²SCAN+U (U = 1.7 eV on Mn)", "starting_structure": "a calculated one from the Materials Project"}, "ground_state": {"method": "r²SCAN+U", "program": "our DFT code", "energy_above_hull_meV_per_atom": 41, "magnetic_order": "antiferromagnetic"}, "run_times": {"this_property": ["Our DFT code, r²SCAN+U single point with density of states, 2 runs (20 atoms, 100 k-points, 700-point k-mesh for the density of states, spin-polarised): 42 to 47 s each on 16 vCPUs (AMD EPYC).", "Of these, the runs added for the analysis of the shells (methods run: r²SCAN+U) used 13 vCPU-minutes.", "Of these, the runs added for the analysis of the band edges (methods run: r²SCAN+U) used 11 vCPU-minutes.", "A calculation may also rest on runs that weren't added for it."]}}